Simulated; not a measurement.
{"formula": "Ca3Pt4Al4", "space_group": "I-43m", "property": "optical response and colour of a metal", "method": {"name": "r²SCAN", "program": "dft", "known_error": "In our tests on 21 metals, its reflectance near 633 nm missed the measured one by 4 percentage points in the median, but by 19 to 28 in copper, TiN and AuAl₂, and in an earlier test by 38 in VN."}, "notes": ["The spectrum is that of independent particles, without local fields or spin–orbit coupling. The free electrons' damping isn't calculated, but taken as 0.1 eV. The transitions between bands are smeared by 0.1 eV, and their lifetimes, which would smooth peaks and dips, are left out.", "A reflectance is a flat surface's at normal incidence, and the colour is that of its mirror reflection in daylight. They and ε are means over polarisations. The film is free-standing and has that mean ε, and the sunlight is AM1.5G. The sphere is far smaller than the wavelength, and a value for a range is a mean over photon energy. The dip is the lowest clear local minimum from 390 to 750 nm, and its place is only rough.", "The lowest plasmon is taken as the first energy at which ε₁ rises through zero with an ε₂ under 2, or under 5 if that zero is sharp. The strongest peak of energy loss can lie far higher. Over 8 eV ε₁ often grazes zero, so the plasmon can be many eV wide, and another zero could have counted. Its energy hasn't been tested against measurement."], "caution": "The crystal's structure or ground state is in some doubt; see the notes after the results.", "structure": {"cell": {"a": 7.702}, "sites": [["Ca", "6b", 0, 0.5, 0.5], ["Pt", "8c", 0.1848, 0.1848, 0.1848], ["Al", "8c", 0.3673, 0.3673, 0.3673]], "relaxed_in": "r²SCAN", "starting_structure": "a calculated one from the Alexandria database"}, "values": {"unscreened_plasma_energy_of_free_electrons_eV": 3.74, "lowest_plasmon_eV": 11.94, "interband_onset_eV": null, "reflectance_percent": {"450 nm": 48, "550 nm": 65, "633 nm": 66, "650 nm": 64}, "permittivity_at_633_nm": {"ε1": -11, "ε2": 20}, "dip_in_reflectance": {"wavelength_nm": 420, "reflectance_percent": 39}, "interband_ε2": {"0.5 eV": 87, "0.75 eV": 67, "1 eV": 33, "1.25 eV": 24, "1.5 eV": 19, "2 eV": 18, "3 eV": 8.7, "5 eV": 4.7}, "plasmonic_quality_−ε1/ε2_at_633_nm": 0.56, "colour_CIELAB": {"L*": 84, "a*": -3, "b*": 14, "C*": 14}, "sunlight_absorbed_by_an_opaque_piece_percent": 35, "daylight_through_a_10_nm_film_percent": 32, "absorption_of_a_small_sphere_in_water_um2_per_um3": {"400 to 700 nm": 26, "700 to 1350 nm": 5.6}, "mean_interband_ε2_from_800_to_2500_nm": 42}, "ground_state": {"method": "r²SCAN", "program": "dft", "energy_above_hull_meV_per_atom": 70, "magnetic_order": "none"}, "notes_on_the_results": {"notes": ["The mean ε₁ first rises through zero at 9.47 eV, but with an ε₂ of 2.0 that is too damped to count as a plasmon. With such a loss a zero counts only if its width is under a fifth of its energy, and this one's width is 3.10 eV. The lowest zero that is sharp, or has little loss, is the plasmon at 11.94 eV.", "Up to 8 eV, the mean ε₂ of the transitions between bands has a local peak of 10 at 3.2 eV. It is already over 1 at 0.3 eV, the lowest energy that is looked at, so no onset is given. A clear window, in which it stays under 1 just above the plasmon, is looked for only where the plasmon lies under 5 eV.", "Between 0.5 and 5 eV, a small sphere of it in water absorbs with its most prominent peak at 2.75 eV, where its cross-section for each volume is 50 μm² per μm³ and ε is −3.2 + 5.9i. By 5 eV that cross-section has risen further, to 89. The sphere's plasmon needs ε₁ near −3.5 and a small ε₂.", "The remaining notes are on the crystal's structure and ground state.", "Another structure of this formula, one built by analogy with a form of Ba₃Pt₄Al₄, in space group Cmcm, lies 6 meV per atom below the crystal."]}, "run_times": {"this_property": ["r²SCAN single point with independent-particle optics (11 atoms, 7×7×7 k-mesh, 160 bands, k·p interpolation between the k-points): 79 s on 4 vCPUs (AMD EPYC)."]}}